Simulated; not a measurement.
{"formula": "CuSiO3", "space_group": "R-3", "property": "lattice thermal conductivity", "of": {"temperature_K": 300}, "method": {"name": "the phonons' Boltzmann equation with three-phonon, four-phonon and isotope scattering but none by spins, and wave-like tunnelling between branches, on forces from r²SCAN", "program": "The DFT code, phono3py 4.13 and FourPhonon 1.3, with our own scripts for the force constants", "known_error": "In our test of r²SCAN near 300 K on 44 crystals that are bonded in three dimensions, it lay typically 13% above single crystals' measured values and 50% above polycrystals', and one in ten was off by a factor of 2. None of those was a metal or a magnet, or held hydrogen."}, "notes": ["The conductivity is a mean over directions, for the perfect lattice as it is at 0 K, whether or not that survives to this temperature.", "The force constants were fitted to the forces in 24 randomly displaced supercells, with Born charges found by perturbation theory with PBEsol+U, on the crystal as relaxed in that, with a U of 7 eV on Cu.", "The forces are those of the antiferromagnetic state that was calculated, at 0 K. Heat that the spins carry is left out, and so is their scattering of phonons. That scattering would lower the lattice's part, above all where the spins are disordered. In our test at 300 K, MnF₂, MnO and MnTe, and NiO and Fe₂O₃ with a U, came out at 0.7 to 1.4 times their measured conductivities, but Cr₂O₃ at 3.4 times.", "The strongest bonds set the cubic forces' share, which says little of a loosely held atom.", "The carriers' medians are weighted by the heat that each mode carries, and that of the free path needn't be the product of the other two. These medians follow whichever modes still carry the heat, so more scattering can raise them.", "Branches are counted from the lowest at each wavevector.", "The phonons' mesh has 189 wavevectors, and a listed mode's share of the heat is that of all its equivalent wavevectors together. The modes nearest Γ also stand for the longer waves that the mesh misses, so their shares, and those of the lowest frequencies, depend on the mesh. The four-phonon rates are sampled at random, so the lifetime and share of a mode that is scattered mostly that way can be far off.", "Tunnelling between branches is in the conductivity, and is left out of the shares of the heat and of the medians.", "The grains' walls are taken to scatter every phonon. The values by axis within one grain have the bulk crystal's tunnelling.", "An element's sites are numbered in the order in which the structure lists them.", "The heat capacity and the diffusivity too are the vibrations' alone.", "Wavevectors q are in the reciprocal axes of the conventional cell. After ≡ comes the shortest equivalent one.", "The remaining notes are on the crystal's structure and ground state.", "r²SCAN can choose the wrong magnetic order, or give one to a crystal that really has none."], "caution": "The crystal's structure or ground state is in some doubt; see the notes after the results.", "values": {"conductivity_W_per_m_K": 7.5, "conductivity_by_axis_W_per_m_K": {"a": 7.0, "b": 7.0, "c": 8.6}, "isotopically_pure_conductivity_W_per_m_K": 7.6, "conductivity_in_100_nm_grains_W_per_m_K": 4.3, "conductivity_by_axis_within_one_100_nm_grain_W_per_m_K": {"a": 4.1, "b": 4.1, "c": 4.6}, "frequency_below_which_heat_is_carried_in_100_nm_grains_cm-1": {"50%": 74, "90%": 218}, "percent_of_heat_by_the_lowest_three_branches_in_100_nm_grains": 53, "lattice_thermal_diffusivity_mm2_per_s": 4.3, "isochoric_heat_capacity_MJ_per_m3_K": 1.76, "heat_carriers": {"median_free_path_nm": 83, "median_speed_km_per_s": 3.4, "median_lifetime_ps": 22, "percent_of_heat_capacity_that_carries_half_the_heat": 0.57}, "frequency_below_which_heat_is_carried_cm-1": {"50%": 56, "90%": 167}, "percent_of_heat_by_frequency_cm-1": {"0 to 25": 6, "25 to 50": 41, "50 to 75": 24, "75 to 100": 6, "100 to 125": 6, "125 to 150": 4, "150 to 175": 5, "175 to 200": 2, "200 to 225": 1, "over 225": 5}, "percent_of_heat_by_branch": {"1": 29, "2": 29, "3": 15, "4": 2, "5": 2, "6": 2, "7 to 90": 21}, "modes_that_carry_the_most_heat": [{"branch": 1, "at": "q = (1/3, 0, 0)", "equivalent_wavevectors": 6, "frequency_cm-1": 30, "speed_km_per_s": 4.2, "lifetime_ps": 55, "percent_of_heat": 8.1}, {"branch": 2, "at": "q = (1/3, 0, 0)", "equivalent_wavevectors": 6, "frequency_cm-1": 33, "speed_km_per_s": 4.3, "lifetime_ps": 52, "percent_of_heat": 7.8}, {"branch": 3, "at": "q = (1/3, 0, 0)", "equivalent_wavevectors": 6, "frequency_cm-1": 58, "speed_km_per_s": 5.3, "lifetime_ps": 22, "percent_of_heat": 5.1}, {"branch": 3, "at": "q = (0, 0, 1/7)", "equivalent_wavevectors": 2, "frequency_cm-1": 40, "speed_km_per_s": 6.3, "lifetime_ps": 67, "percent_of_heat": 4.9}, {"branch": 2, "at": "q = (1/3, 0, 1/7)", "equivalent_wavevectors": 6, "frequency_cm-1": 36, "speed_km_per_s": 3.5, "lifetime_ps": 56, "percent_of_heat": 4.5}, {"branch": 2, "at": "q = (0, 1/3, 1/7)", "equivalent_wavevectors": 6, "frequency_cm-1": 44, "speed_km_per_s": 3.8, "lifetime_ps": 40, "percent_of_heat": 3.8}, {"branch": 1, "at": "q = (0, 1/3, 1/7)", "equivalent_wavevectors": 6, "frequency_cm-1": 41, "speed_km_per_s": 3.5, "lifetime_ps": 43, "percent_of_heat": 3.5}, {"branch": 1, "at": "q = (0, 0, 1/7)", "equivalent_wavevectors": 2, "frequency_cm-1": 22, "speed_km_per_s": 3.5, "lifetime_ps": 130, "percent_of_heat": 3.0}], "heat_capacity_weighted_anharmonic_linewidth_percent_of_frequency": 1.1, "cubic_forces_at_classical_thermal_displacements_percent_of_harmonic": 14, "four_phonon_percent_of_heat_carrying_phonons_scattering": 16, "tunnelling_percent_of_conductivity": 7}, "structure": {"cell": {"a": 14.459, "c": 7.736}, "sites": [["Cu", "18f", 0.0102, 0.4089, 0.4448], ["Si", "18f", 0.0423, 0.825, 0.5372], ["O", "18f", 0.0166, 0.7173, 0.4304], ["O", "18f", 0.0573, 0.5543, 0.375], ["O", "18f", 0.0707, 0.1817, 0.4155]], "relaxed_in": "r²SCAN", "starting_structure": "a measured one from the Crystallography Open Database"}, "ground_state": {"method": "r²SCAN", "program": "dft", "energy_above_hull_meV_per_atom": 50, "magnetic_order": "antiferromagnetic"}, "notes_on_the_results": {"notes": ["The conductivity would be 19% higher without four-phonon scattering, and unchanged in the relaxation-time approximation.", "Our own correction for the longest sound waves, which phono3py's mesh samples poorly, gives 17% of the conductivity.", "Tunnelling isn't calculated again for the mean values without four-phonon scattering, with one isotope of each element and in grains, but is held at 0.54 W/(m K).", "By the fitted force constants, the lowest optical mode at Γ is 88 cm⁻¹, with 49% of its kinetic energy on O (20% on O1 and 20% on O2), 32% on Cu and 20% on Si; and the lowest mode of the waves that double the cell, at q = (0, 1/2, 1) ≡ (1/2, 1/2, 0), is 48 cm⁻¹, with 46% of its kinetic energy on Cu, 37% on O (15% on O1 and 11% on O2) and 17% on Si.", "A separate calculation of its harmonic spectrum, by frozen waves, found no imaginary mode at its own wavevectors.", "The remaining notes are on the crystal's structure and ground state.", "Without a U, the gap in r²SCAN of a compound with moments on an open d shell can be several times too narrow."]}, "run_times": {"this_property": ["Drawing of randomly displaced supercells: 4 s on 4 vCPUs (Intel Xeon).", "r²SCAN single point, 28 runs (spin-polarised): from 82 s (240 atoms, 2 k-points) to 7.6 min (300 atoms, 2×2×2 k-mesh) on 16 vCPUs, summing to 79 min.", "PBEsol+U single point, 3 runs (60 atoms, spin-polarised): from 17 s (3×3×3 k-mesh) to 32 s (54 k-points) on 16 vCPUs (AMD EPYC), summing to 68 s.", "PBEsol+U search for the lowest filling of the orbitals (60 atoms, 4 k-points, spin-polarised, light settings): 29 s on 4 vCPUs (AMD EPYC).", "PBEsol+U relaxation (60 atoms, 3×3×3 k-mesh, spin-polarised, 6 steps): 34 s on 16 vCPUs (AMD EPYC).", "PBEsol+U single point with band energies, 2 runs (60 atoms, 54 k-points, spin-polarised): 35 s (bands at 6 k-points) and 91 s (bands at 39 k-points) on 16 vCPUs (AMD EPYC).", "PBEsol+U DFPT permittivity and Born charges with their ground state (60 atoms, 3×3×3 k-mesh, 4×4×4 k-mesh for the field's response in a reduced basis, spin-polarised): 17 min on 32 vCPUs (AMD EPYC).", "phono3py and FourPhonon, phonon Boltzmann transport with three-phonon scattering and randomly sampled four-phonon processes, after a fit of force constants to given forces (30 atoms, 189 three-phonon q-points): 5.8 min on 16 vCPUs (Intel Xeon).", "Together these used 33 vCPU-hours."]}}